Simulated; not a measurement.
{"formula": "CaCu2O3", "space_group": "Cmmm", "property": "infrared spectrum", "method": {"name": "r²SCAN, from the harmonic vibrations at Γ and the Born charges, with those charges from Berry phases, and with the electronic permittivity in HSE06", "program": "dft", "known_error": "In our tests of r²SCAN on 200 measured infrared and Raman lines of 41 crystals, half of the frequencies were within 1.6% and nine in ten within 7%, soft ones worst, but no intensity was compared with a measurement; none of those tests was on a magnet."}, "notes": ["In our tests HSE06's electronic permittivity was 5% below the measured one in MnO, and 7 to 25% below PBEsol+U's in four oxides.", "By symmetry, the optical modes are 2Ag + 2B1g + 2B3g, seen in Raman spectra alone; and 3B1u + 3B2u + 3B3u, seen in infrared spectra alone.", "Only a few kinds of bond are examined in naming a mode's motion, so it may also stretch others.", "The magnetic order has less symmetry than the atoms, and the modes are averaged over its domains, so any splitting that it causes is left out.", "The lines are at their harmonic, transverse frequencies. Stability away from Γ wasn't calculated. Intensities are areas, averaged over directions and for a mole of the formula as it's written. A relative one has the largest as 100, and is null where symmetry forbids the line. Brackets give the direction of the field that is absorbed. Only the main shares of the kinetic energy are given.", "The remaining notes are on the crystal's structure and ground state.", "r²SCAN can choose the wrong magnetic order, or give one to a crystal that really has none."], "caution": "The crystal's structure or ground state is in some doubt; see the notes after the results.", "structure": {"cell": {"a": 3.871, "b": 11.393, "c": 3.224}, "sites": [["Ca", "2a", 0, 0, 0], ["Cu", "4j", 0, 0.334, 0.5], ["O", "2c", 0.5, 0, 0.5], ["O", "4j", 0, 0.166, 0.5]], "relaxed_in": "r²SCAN", "starting_structure": "a calculated one from the Open Quantum Materials Database"}, "values": {"infrared_active_lines": 9, "strongest_line_cm-1": 555, "its_intensity_km_per_mol": 1108, "total_intensity_km_per_mol": 3399, "highest_polar_longitudinal_frequency_cm-1": 713, "lines": [{"frequency_cm-1": 81, "symmetry": "B1u (∥ c)", "relative_intensity": 0, "raman_active": false, "kinetic_energy": "O 96%"}, {"frequency_cm-1": 123, "symmetry": "B3g", "relative_intensity": null, "raman_active": true, "kinetic_energy": "Cu 96%"}, {"frequency_cm-1": 167, "symmetry": "B1u (∥ c)", "relative_intensity": 11, "raman_active": false, "kinetic_energy": "Ca 75%, Cu 22%"}, {"frequency_cm-1": 191, "symmetry": "B3u (∥ a)", "relative_intensity": 12, "raman_active": false, "kinetic_energy": "Ca 81%, Cu 15%"}, {"frequency_cm-1": 196, "symmetry": "B3g", "relative_intensity": null, "raman_active": true, "kinetic_energy": "O 96%"}, {"frequency_cm-1": 228, "symmetry": "B1g", "relative_intensity": null, "raman_active": true, "kinetic_energy": "Cu 89%"}, {"frequency_cm-1": 228, "symmetry": "B2u (∥ b)", "relative_intensity": 18, "raman_active": false, "kinetic_energy": "Ca 81%"}, {"frequency_cm-1": 260, "symmetry": "B1u (∥ c)", "relative_intensity": 31, "raman_active": false, "kinetic_energy": "O 78%, Cu 17%"}, {"frequency_cm-1": 301, "symmetry": "B3u (∥ a)", "relative_intensity": 26, "raman_active": false, "kinetic_energy": "O 91%"}, {"frequency_cm-1": 314, "symmetry": "Ag", "relative_intensity": null, "raman_active": true, "kinetic_energy": "Cu 93%"}, {"frequency_cm-1": 499, "symmetry": "B2u (∥ b)", "relative_intensity": 75, "raman_active": false, "kinetic_energy": "O 80%, Cu 20%", "motion": "stretches Cu–O"}, {"frequency_cm-1": 521, "symmetry": "Ag", "relative_intensity": null, "raman_active": true, "kinetic_energy": "O 93%", "motion": "stretches Cu–O"}, {"frequency_cm-1": 555, "symmetry": "B3u (∥ a)", "relative_intensity": 100, "raman_active": false, "kinetic_energy": "O 83%, Cu 17%", "motion": "stretches Cu–O"}, {"frequency_cm-1": 587, "symmetry": "B1g", "relative_intensity": null, "raman_active": true, "kinetic_energy": "O 89%", "motion": "stretches Cu–O"}, {"frequency_cm-1": 633, "symmetry": "B2u (∥ b)", "relative_intensity": 33, "raman_active": false, "kinetic_energy": "O 92%", "motion": "stretches Cu–O"}]}, "ground_state": {"method": "r²SCAN", "program": "dft", "energy_above_hull_meV_per_atom": 41, "magnetic_order": "antiferromagnetic"}, "notes_on_the_results": {"notes": ["The Born charges, as means over directions and each element's atoms, are 2.52 for Ca, 1.82 for Cu and −2.05 for O. A line's dipole needn't follow from the mean Born charges, since their principal values run from 0.51 to 2.59 for Cu and from −2.87 to −1.12 for O.", "The remaining notes are on the crystal's structure and ground state.", "Without a U, the gap in r²SCAN of a compound with moments on an open d shell can be several times too narrow."]}, "run_times": {"this_property": ["r²SCAN finite-difference Γ-point phonons with their ground state (12 atoms, 160 k-points, spin-polarised): 8.9 min on 16 vCPUs (AMD EPYC).", "r²SCAN single point with Berry-phase polarisation, 13 runs (12 atoms, 384 k-points, spin-polarised): 53 s to 2.8 min each on 16 vCPUs (AMD EPYC), summing to 25 min.", "HSE06 single point (12 atoms, 60 k-points, spin-polarised): 25 s on 16 vCPUs (AMD EPYC).", "HSE06 DFPT permittivity and Born charges with their ground state (12 atoms, 60 k-points, spin-polarised): 13 min on 32 vCPUs (AMD EPYC).", "Together these used 16 vCPU-hours."]}}